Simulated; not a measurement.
{"formula": "YIrIn4Ga", "space_group": "P4/mmm", "property": "plasma frequency and Fermi velocity", "method": {"name": "r²SCAN", "program": "The DFT code and BoltzTraP2 26.3.1", "known_error": "In our tests on 28 metals, its plasma frequencies missed the measured ones by 13% in the median and were mostly too high, most of all in the magnets Fe and FeSn, at 1.7 and 2.6 times the measured."}, "notes": ["BoltzTraP2 interpolated the bands from 320 irreducible k-points. The sums over the Fermi surface are at 300 K, without spin–orbit coupling. The plasma frequency is Drude's, unscreened. All electrons are taken to have one mean free path λ, which isn't calculated. Correlations that make electrons heavier are left out."], "structure": {"cell": {"a": 4.579, "c": 7.37}, "sites": [["Y", "1a", 0, 0, 0], ["Ir", "1b", 0, 0, 0.5], ["In", "4i", 0, 0.5, 0.2966], ["Ga", "1c", 0.5, 0.5, 0]], "relaxed_in": "r²SCAN", "starting_structure": "a calculated one from the Open Quantum Materials Database"}, "values": {"plasma_frequency_eV": 4.91, "rms_fermi_velocity_1e5_m_per_s": 7.97, "resistivity_times_mean_free_path_1e-16_ohm_m2": 17.2, "lowest_plasma_frequency_eV": 4.16, "highest_plasma_frequency_eV": 5.25, "resistivity_times_mean_free_path_along_best_axis_1e-16_ohm_m2": 15.3, "resistivity_times_mean_free_path_along_worst_axis_1e-16_ohm_m2": 22.9}, "ground_state": {"method": "r²SCAN", "program": "dft", "energy_above_hull_meV_per_atom": 58, "magnetic_order": "none"}, "notes_on_the_results": {"notes": ["The plasma frequency is 5.25 eV in the ab plane and 4.16 along c, with a root mean square of 4.91. On their own k-mesh, these sums have 0.32 states per eV and atom at the Fermi level.", "The resistivity times λ is 15.3 × 10⁻¹⁶ Ω m² in the ab plane and 22.9 along c, with a harmonic mean of 17.2."]}, "run_times": {"this_property": ["r²SCAN single point with band energies, 2 runs (7 atoms, 294 k-points): 11 s (bands at 60 k-points) and 12 s (bands at 144 k-points) on 4 vCPUs (AMD EPYC).", "r²SCAN single point with band energies, 3 runs (7 atoms, 294 k-points, bands at 320 k-points): 9 to 17 s each on 16 vCPUs, summing to 35 s.", "BoltzTraP2, band interpolation and Boltzmann transport, 3 runs (7 atoms, 4 bands): from 9 s (144 irreducible k-points) to 11 s (320 irreducible k-points) on 4 vCPUs (AMD EPYC), summing to 30 s.", "Together these used 13 vCPU-minutes."]}}